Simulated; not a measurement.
{"formula": "LiHgPu2O8", "space_group": "Cmmm", "property": "refractive index and optical absorption", "method": {"name": "r²SCAN by independent particles, moved to HSE06's gap, without excitons, local fields, phonons or spin–orbit coupling", "program": "dft", "known_error": "We have no test on magnets, and in our tests on 54 other crystals with direct gaps over 1.2 eV, it missed the refractive index measured below the gap by 3% on average."}, "notes": ["Spin–orbit coupling, which is left out, splits a partly filled f shell, and may change the gap and this spectrum markedly.", "The onsets share the error of HSE06's gap. We have no test on such magnets, and in our tests on four magnetic dioxides of actinides HSE06 missed the measured gap by 0.3 eV on average.", "Coordinates of k are in the reciprocal axes of the conventional cell.", "The remaining notes are on the crystal's structure and ground state.", "A partly filled 5f shell has several states in r²SCAN, and a calculation can end in one that is up to 0.1 eV per atom above the lowest, with another gap and another ranking of the magnetic orders.", "r²SCAN puts the filled 5f levels of plutonium too high and the empty ones too low, so the real gap may be much wider than r²SCAN's, as it was by 1.5 to 2 eV in our tests of three dioxides.", "r²SCAN can choose the wrong magnetic order, or give one to a crystal that really has none."], "caution": "Some of these results are doubtful; see the notes after them.", "structure": {"cell": {"a": 6.619, "b": 7.068, "c": 7.093}, "sites": [["Li", "2a", 0, 0, 0], ["Hg", "2d", 0, 0, 0.5], ["Pu", "4l", 0, 0.5, 0.2388], ["O", "4g", 0.304, 0, 0], ["O", "4h", 0.3067, 0, 0.5], ["O", "8n", 0, 0.2446, 0.2325]], "relaxed_in": "r²SCAN", "starting_structure": "a calculated one from the Alexandria database"}, "values": {"refractive_index_at_long_wavelengths": 3.43, "electronic_permittivity": 11.7, "refractive_index_at_589_nm": 2.68, "refractive_index_at_589_nm_by_polarisation": {"along a": 2.47, "along b": 2.66, "along c": 3.0}, "birefringence_at_long_wavelengths": 2.724, "birefringence_at_589_nm": 0.537, "abbe_number": null, "onset_of_direct_absorption_at_1_per_μm_eV": 0.74, "onset_above_band_gap_eV": 0.03, "onset_of_direct_absorption_at_10_per_μm_eV": 0.74, "direct_absorption_at_589_nm_per_μm": 11, "efficiency_of_an_ideal_solar_cell_0.5_μm_thick_by_direct_absorption_percent": 22.2}, "ground_state": {"method": "r²SCAN", "program": "dft", "energy_above_hull_meV_per_atom": 64, "magnetic_order": "ferromagnetic", "kind_of_order_is_decided_in_this_method": false}, "notes_on_the_results": {"notes": ["Every transition is moved up by 0.44 eV, which makes the least direct gap 0.74 eV, as in HSE06. The band gap in HSE06 is 0.71 eV, and without phonons nothing is absorbed between the two.", "The transition across r²SCAN's least direct gap, at a point near k = (0.46, 0.08, 0.5), is weak: its Kane energy 2|p|²/m is 0.72 eV, as a mean over polarisations (0.00 along a, 0.00 along b and 2.2 along c). No transition at that point up to 3.0 eV higher has a mean Kane energy of 1 eV. But absorption is strong just above that gap, so the transition across the least direct gap doesn't describe the edge.", "Some polarisation reaches 1 per μm at 0.74 eV, and at 2.06 eV all of them do, a spread of 1.31 eV. By axis, it is first reached at 1.67 eV along a, 2.06 eV along b and 0.74 eV along c.", "Up to 8 eV, the mean ε₂, smoothed by 0.1 eV, has peaks of 24 at 0.8 eV, 3.6 at 2.6 eV and 4.8 at 5.0 eV.", "Light of 589 nm lies above the direct gap, so the index there is the real part of a complex one, which we haven't tested and which can change fast with the wavelength. The mean index doesn't rise from 656 nm to 486, where it is 2.68 and 2.47, so it has no Abbe number.", "Sunlight (AM1.5G) offers 60.2 mA/cm² above the band gap of 0.71 eV, of which a film 500 nm thick on a mirror, with no reflection at its front, absorbs 56.1. With only the radiative loss of a perfect absorber with that gap, a film's efficiency would be 22.2%. That is as uncertain as the absorption near the edge.", "The shift exceeds the gap that it corrects, so the strength of the absorption near the edge is uncertain. Where that absorption is strong, the index is uncertain too, even at long wavelengths. In a magnet one shift for all transitions is crude, and those within an ion's own shell, which colour many such crystals, are missing. With Pu, spin–orbit coupling could lower the edge by anything from almost nothing to about 1.2 eV, and no value from this spectrum is corrected for that. If p, d or f levels of Hg and Pu form a band edge, spin–orbit coupling mixes them, which can brighten a weak or forbidden transition, though not one that parity forbids, and can shrink the spread between polarisations. r²SCAN misplaces the f levels of Pu, so the transitions from or to them are unreliable.", "The remaining notes are on the crystal's structure and ground state.", "The ground state's moments on plutonium are the spins alone, without the orbital moments that spin–orbit coupling brings. The real moments on plutonium, and their order, may be quite different, or they may vanish.", "The magnetic order is undecided, since the lowest states are too close to rank with confidence.", "The gap depends on the order: in r²SCAN and on the same k-points, another state, with opposed spins and no net moment, has a gap that is 0.07 eV wider."]}, "run_times": {"this_property": ["HSE06 single point with band energies, 3 runs (12 atoms, 63 k-points, spin-polarised): from 2.0 min to 4.9 min (both of those: bands at 8 k-points) on 16 vCPUs, summing to 10 min.", "PBEsol+U single point, 3 runs (12 atoms, 16 k-points, spin-polarised): 9 to 49 s each on 4 vCPUs (Intel Xeon), summing to 81 s.", "PBEsol+U search for the lowest filling of the orbitals (12 atoms, 16 k-points, spin-polarised, light settings): 1.8 min on 4 vCPUs (Intel Xeon).", "r²SCAN single point with independent-particle optics (12 atoms, 256 k-points, 61 empty bands, k·p interpolation between the k-points, spin-polarised): 32 min on 4 vCPUs (Intel Xeon).", "r²SCAN single point with independent-particle optics (12 atoms, 256 k-points, 1 k-point for the optics, 39 empty bands, spin-polarised): 24 s on 16 vCPUs (Intel Xeon).", "Together these used 5.2 vCPU-hours."]}}